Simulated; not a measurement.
{"material": "amorphous SiO₂/largely crystalline HfO₂ with an oxide layer of 75% Ta and 25% Mg", "family": "dipole layers between amorphous silica and largely crystalline hafnia", "design": {"dopant": "Mg", "codopant": "Ta", "share": 75}, "added_cations_1e14_per_cm2": {"Mg": 1.81, "Ta": 5.44}, "method": "Learned potentials made this structure. NEP89 quenched the two films, and PET-MAD relaxed them, and then, with every mass set to 25 u, melted the middle of the stack at 5000 K, held it at 3200 K for 4.5 ps, cooled it to 1400 K in 9 ps and then to 100 K, and relaxed it. r²SCAN at 500 eV (PAW, Γ point, dipole correction) then relaxed it for up to 12 steps, towards 0.12 eV/Å. Atoms tagged 0 stayed where the potentials put them, and those tagged 2 moved as one body. The undoped stacks' and crystalline oxides' values were calculated beforehand in the DFT code, with the same PAW files. A threshold shift is the vacuum step of a blank, which is the same stack with a layer of HfO₂, less this stack's.", "check_against_measurements": "This method missed its check: for six elements, differences between mean shifts were 0.32 V off, where 0.25 was allowed and predicting no change gives 0.44. That supports a large change's direction, and not its size. The other quantities are unchecked.", "limits": "There is no silicon channel, gate metal or fixed charge, and the layer was put at the interface by hand. The potentials have no explicit long-range electrostatics. PET-MAD's energies favour large dipoles more than r²SCAN's do, so it probably exaggerates differences between layers. The slab's free faces can set its gap. The melt's height is fixed by an assumed volume for each oxide, which the added thickness mostly repeats.", "note": "This is one small glass. Its step scatters from glass to glass by 0.6 to 1.2 V, depending on the layer, so only the mean of many is a prediction. A state's shares are as the DFT code divides it among the atoms, and another division would give other shares.", "zero_of_the_shifts": "The blank only adds HfO₂ to HfO₂, which should shift nothing, yet its vacuum step lies 0.26 ± 0.05 V from that of the stack with no layer, for an unknown cause. So the zero of these shifts is unsure by about that much, and those from the blank were mostly more negative than the measured ones. This layer's mean shift is negative from the blank and positive from the stack with no layer, so the calculation doesn't show which way it moves a threshold.", "threshold_shift_of_all_cells_V": {"mean": -0.148, "standard_error": 0.067, "cells": 127, "mean_from_the_stack_with_no_layer": 0.116}, "r2SCAN": {"vacuum_step_hafnia_less_silica_eV": -1.834, "slab_gap_eV": 3.621, "highest_filled_state_shares": {"Si": 0.0, "O": 0.95, "Hf": 0.02, "Ta": 0.02, "Mg": 0.0}, "lowest_empty_state_shares": {"Si": 0.01, "O": 0.34, "Hf": 0.07, "Ta": 0.57, "Mg": 0.0}, "threshold_shift_V": -0.007, "largest_force_left_eV_per_angstrom": 0.104, "dopants": {"Mg": {"effective_coordination_number": 4.34, "oxygen_bond_angstrom": 2.01, "share_of_its_oxygens_on_Si": 0.11, "share_of_its_oxygens_on_Hf": 0.78}, "Ta": {"effective_coordination_number": 5.01, "oxygen_bond_angstrom": 1.944, "share_of_its_oxygens_on_Si": 0.27, "share_of_its_oxygens_on_Hf": 0.73}}, "Si_O_Si_bridges": 43, "oxygens_on_one_Si": 10, "O_O_bonds": 0}, "structure_from_the_learned_potentials": {"cell_angstrom": [10.5, 10.5, 29.0], "elements": "Si O O O O Si Si O O O Si O Si O O Si Si O Si Si O O O O O O O Si O O Si O O O O O O O Si O Si Si O O Si O Si O O O O Si O O O O Si O O O Si O O Si O O Si O O Si Si Si O O O O Hf O O Hf Hf O O O O O Hf O O O O O Hf O O O Hf O O O O O O Hf O O Hf Hf Hf O O O O O Hf O O Hf Hf Hf O O Hf O O Hf O O O O Hf Hf O O Hf O Hf O Hf Hf O Hf Hf O O Ta O O Ta O O Ta O O O O Ta O O Ta O O O O O Mg Ta Mg O", "tags": "1111101001001000110101010100110100111100100110101001001000011110010110111121112112111211121211222122111121221212211111122222212121221122221222221111111111111111111111111", "positions_angstrom": [[8.637, 1.483, 12.796], [5.615, 8.662, 13.722], [2.593, 8.492, 10.092], [0.594, 9.028, 11.851], [9.184, 2.854, 13.588], [1.683, 9.349, 5.742], [9.301, 6.683, 9.428], [3.358, 4.165, 8.338], [4.925, 0.256, 5.5], [8.714, 7.642, 10.563], [9.61, 0.079, 5.927], [5.833, 0.377, 7.967], [3.325, 1.489, 11.105], [0.012, 7.313, 8.619], [5.95, 8.423, 5.17], [5.747, 9.278, 8.237], [8.101, 2.285, 9.946], [2.46, 2.733, 11.599], [7.364, 8.308, 6.015], [5.96, 2.328, 11.922], [2.105, 6.207, 7.586], [3.408, 5.628, 15.48], [8.967, 1.576, 5.749], [8.999, 8.118, 13.238], [4.511, 8.769, 7.291], [5.292, 8.782, 9.711], [7.072, 8.589, 7.598], [4.584, 9.181, 5.697], [6.523, 2.288, 10.381], [2.628, 0.126, 11.58], [1.116, 0.447, 8.047], [5.432, 3.766, 12.496], [8.209, 4.13, 6.439], [3.106, 8.949, 5.019], [0.387, 4.088, 12.104], [2.768, 4.87, 12.963], [8.621, 3.682, 10.532], [5.212, 6.137, 13.905], [8.014, 2.541, 6.671], [8.266, 6.064, 8.339], [8.368, 7.196, 12.114], [0.682, 6.831, 7.214], [0.907, 7.991, 6.136], [10.074, 5.496, 15.007], [5.452, 7.34, 12.848], [1.533, 2.036, 8.032], [5.794, 9.22, 15.223], [8.243, 2.182, 8.243], [2.059, 5.067, 10.336], [2.145, 10.183, 7.054], [6.48, 2.259, 6.263], [1.644, 9.593, 10.792], [10.131, 0.107, 7.484], [10.202, 5.732, 6.558], [7.027, 1.677, 12.931], [7.892, 6.78, 5.845], [8.597, 5.654, 6.789], [3.987, 2.076, 7.072], [8.492, 9.428, 5.607], [10.13, 5.527, 10.148], [1.941, 4.248, 11.724], [3.938, 6.465, 9.334], [8.857, 1.312, 11.133], [5.31, 1.259, 6.704], [0.48, 10.253, 5.048], [3.6, 1.726, 9.549], [3.064, 2.584, 8.27], [1.035, 10.455, 9.571], [4.25, 7.488, 11.788], [2.675, 5.5, 8.905], [4.053, 7.806, 10.211], [9.579, 4.663, 11.367], [5.499, 4.2, 15.592], [1.464, 10.391, 14.011], [1.9, 9.325, 22.167], [9.128, 0.289, 13.789], [1.648, 2.037, 16.747], [3.496, 3.013, 17.079], [8.898, 9.325, 22.166], [3.49, 9.288, 17.792], [1.909, 6.448, 19.757], [3.65, 8.999, 23.98], [0.074, 0.444, 20.351], [4.496, 8.092, 18.979], [1.18, 3.834, 15.75], [1.896, 1.352, 21.966], [8.53, 0.414, 15.947], [1.27, 2.553, 18.617], [3.746, 5.526, 20.315], [5.399, 4.073, 22.166], [7.285, 9.374, 15.764], [8.9, 4.077, 22.169], [5.616, 6.799, 19.881], [3.59, 2.592, 19.936], [3.649, 1.306, 23.92], [0.148, 6.558, 23.93], [3.651, 10.438, 22.449], [7.083, 5.2, 20.281], [7.149, 6.557, 23.925], [1.9, 4.077, 22.164], [2.346, 5.407, 18.113], [3.635, 0.055, 20.26], [5.793, 2.987, 18.616], [5.008, 1.796, 16.26], [0.152, 3.747, 23.979], [8.644, 2.858, 19.393], [5.399, 7.852, 23.556], [0.148, 10.44, 22.45], [1.47, 6.19, 15.76], [7.148, 3.747, 23.981], [1.898, 8.263, 19.108], [0.148, 9.0, 23.979], [8.897, 1.353, 21.969], [4.899, 0.454, 17.942], [3.845, 4.144, 18.631], [5.425, 5.564, 18.01], [7.025, 1.667, 16.168], [7.477, 4.193, 18.461], [8.858, 6.984, 19.866], [8.898, 7.853, 23.556], [8.9, 6.604, 21.972], [3.65, 6.557, 23.928], [5.398, 2.601, 23.555], [5.397, 1.352, 21.969], [0.149, 1.307, 23.922], [1.939, 1.194, 19.842], [7.147, 8.998, 23.98], [2.201, 8.228, 16.638], [5.397, 6.6, 21.972], [7.15, 7.938, 20.177], [8.899, 2.602, 23.555], [1.898, 7.854, 23.559], [5.071, 0.146, 15.024], [8.55, 4.049, 16.629], [0.149, 5.192, 22.456], [5.4, 9.323, 22.163], [3.65, 5.19, 22.454], [7.15, 1.306, 23.926], [5.215, 1.304, 19.748], [7.15, 5.189, 22.454], [1.898, 6.604, 21.975], [1.899, 2.602, 23.551], [7.15, 10.44, 22.452], [3.649, 3.748, 23.979], [8.931, 0.412, 17.999], [5.34, 6.152, 16.074], [0.106, 5.784, 20.288], [9.767, 8.522, 19.025], [4.297, 4.26, 13.994], [6.77, 7.129, 12.004], [8.777, 5.627, 12.36], [0.5, 8.781, 17.59], [10.146, 9.406, 15.972], [7.061, 6.527, 15.8], [7.117, 0.46, 20.244], [1.113, 7.557, 14.326], [9.784, 3.625, 15.257], [4.907, 8.202, 16.232], [3.017, 0.712, 16.176], [8.852, 1.054, 19.703], [8.284, 6.034, 18.248], [4.684, 1.34, 11.953], [1.624, 10.487, 18.114], [10.186, 1.832, 16.003], [3.911, 2.487, 14.428], [3.274, 0.511, 14.184], [0.202, 9.094, 13.776], [8.871, 6.262, 16.396], [0.133, 6.916, 17.146]]}, "structure_after_r2SCAN": {"cell_angstrom": [10.5, 10.5, 29.0], "elements": "Si O O O O Si Si O O O Si O Si O O Si Si O Si Si O O O O O O O Si O O Si O O O O O O O Si O Si Si O O Si O Si O O O O Si O O O O Si O O O Si O O Si O O Si O O Si Si Si O O O O Hf O O Hf Hf O O O O O Hf O O O O O Hf O O O Hf O O O O O O Hf O O Hf Hf Hf O O O O O Hf O O Hf Hf Hf O O Hf O O Hf O O O O Hf Hf O O Hf O Hf O Hf Hf O Hf Hf O O Ta O O Ta O O Ta O O O O Ta O O Ta O O O O O Mg Ta Mg O", "tags": "1111101001001000110101010100110100111100100110101001001000011110010110111121112112111211121211222122111121221212211111122222212121221122221222221111111111111111111111111", "positions_angstrom": [[8.504, 1.455, 12.651], [5.639, 8.655, 13.546], [2.544, 8.512, 9.965], [0.521, 8.959, 11.765], [9.024, 2.848, 13.387], [1.683, 9.349, 5.742], [9.284, 6.7, 9.417], [3.358, 4.165, 8.338], [4.925, 0.256, 5.5], [8.657, 7.662, 10.526], [9.61, 0.079, 5.927], [5.833, 0.377, 7.967], [3.218, 1.447, 11.052], [0.012, 7.313, 8.619], [5.95, 8.423, 5.17], [5.747, 9.278, 8.237], [8.011, 2.292, 9.891], [2.275, 2.66, 11.476], [7.364, 8.308, 6.015], [5.849, 2.321, 11.821], [2.105, 6.207, 7.586], [3.226, 5.606, 15.322], [8.967, 1.576, 5.749], [8.812, 8.128, 13.178], [4.511, 8.769, 7.291], [5.269, 8.791, 9.704], [7.072, 8.589, 7.598], [4.584, 9.181, 5.697], [6.421, 2.296, 10.289], [2.581, 0.06, 11.586], [1.116, 0.447, 8.047], [5.339, 3.755, 12.404], [8.209, 4.13, 6.439], [3.106, 8.949, 5.019], [0.275, 4.065, 12.064], [2.654, 4.834, 12.842], [8.499, 3.685, 10.515], [5.019, 6.145, 13.761], [8.014, 2.541, 6.671], [8.266, 6.064, 8.339], [8.235, 7.183, 12.04], [0.682, 6.831, 7.214], [0.907, 7.991, 6.136], [9.948, 5.52, 14.871], [5.355, 7.329, 12.714], [1.533, 2.036, 8.032], [5.643, 9.247, 15.035], [8.243, 2.182, 8.243], [1.966, 5.046, 10.273], [2.145, 10.183, 7.054], [6.48, 2.259, 6.263], [1.59, 9.554, 10.746], [10.131, 0.107, 7.484], [10.202, 5.732, 6.558], [6.902, 1.626, 12.806], [7.892, 6.78, 5.845], [8.597, 5.654, 6.789], [3.987, 2.076, 7.072], [8.492, 9.428, 5.607], [10.059, 5.525, 10.154], [1.815, 4.196, 11.635], [3.938, 6.451, 9.337], [8.758, 1.278, 11.011], [5.31, 1.259, 6.704], [0.48, 10.253, 5.048], [3.578, 1.672, 9.518], [3.064, 2.584, 8.27], [1.006, 10.498, 9.582], [4.109, 7.555, 11.732], [2.675, 5.5, 8.905], [4.0, 7.835, 10.147], [9.462, 4.655, 11.345], [5.302, 4.192, 15.466], [1.223, 10.468, 13.922], [1.524, 9.386, 21.871], [8.961, 0.261, 13.64], [1.422, 1.937, 16.446], [3.222, 2.944, 16.832], [8.523, 9.386, 21.869], [3.185, 9.398, 17.548], [1.532, 6.457, 19.454], [3.275, 9.06, 23.684], [-0.272, 0.531, 20.074], [4.175, 8.119, 18.673], [1.008, 3.761, 15.482], [1.52, 1.413, 21.669], [8.308, 0.437, 15.748], [0.973, 2.588, 18.27], [3.354, 5.55, 20.013], [5.024, 4.134, 21.87], [7.084, 9.382, 15.692], [8.524, 4.138, 21.873], [5.267, 6.841, 19.597], [3.255, 2.665, 19.659], [3.273, 1.367, 23.624], [-0.228, 6.619, 23.634], [3.275, 10.498, 22.153], [6.746, 5.253, 19.983], [6.774, 6.618, 23.629], [1.525, 4.137, 21.868], [2.027, 5.455, 17.77], [3.277, 0.121, 19.938], [5.468, 3.019, 18.323], [4.822, 1.788, 16.065], [-0.224, 3.808, 23.683], [8.295, 2.931, 19.096], [5.023, 7.913, 23.26], [-0.227, 10.5, 22.154], [1.3, 6.176, 15.669], [6.772, 3.808, 23.685], [1.551, 8.313, 18.957], [-0.227, 9.061, 23.683], [8.521, 1.414, 21.673], [4.721, 0.457, 17.714], [3.529, 4.171, 18.309], [5.123, 5.602, 17.77], [6.83, 1.714, 15.962], [7.153, 4.241, 18.102], [8.487, 7.006, 19.586], [8.523, 7.914, 23.26], [8.525, 6.665, 21.675], [3.275, 6.617, 23.632], [5.023, 2.662, 23.259], [5.021, 1.413, 21.673], [-0.227, 1.367, 23.626], [1.589, 1.28, 19.557], [6.772, 9.059, 23.684], [1.95, 8.208, 16.5], [5.021, 6.661, 21.676], [6.794, 7.98, 19.877], [8.524, 2.662, 23.259], [1.523, 7.915, 23.263], [4.927, 0.165, 14.785], [8.34, 4.073, 16.378], [-0.226, 5.252, 22.16], [5.025, 9.384, 21.867], [3.274, 5.251, 22.158], [6.774, 1.366, 23.63], [4.886, 1.375, 19.478], [6.774, 5.25, 22.158], [1.522, 6.665, 21.678], [1.524, 2.662, 23.255], [6.775, 10.5, 22.156], [3.273, 3.808, 23.683], [8.646, 0.436, 17.778], [5.099, 6.254, 15.862], [-0.262, 5.792, 20.008], [9.421, 8.57, 18.826], [4.164, 4.212, 13.873], [6.643, 7.032, 11.846], [8.669, 5.63, 12.331], [0.2, 8.778, 17.438], [9.912, 9.386, 15.784], [6.833, 6.547, 15.582], [6.765, 0.525, 19.977], [0.962, 7.576, 14.217], [9.616, 3.641, 15.044], [4.673, 8.239, 15.968], [2.856, 0.574, 15.996], [8.498, 1.14, 19.449], [7.965, 6.072, 17.954], [4.572, 1.342, 11.899], [1.31, 10.535, 17.853], [9.94, 1.837, 15.798], [3.695, 2.447, 14.258], [3.098, 0.45, 13.96], [0.039, 9.089, 13.672], [8.654, 6.303, 16.136], [-0.125, 6.921, 17.026]]}, "run_times": ["melt and quench of 2 cells with the learned potential PET-MAD, 64 runs (169 atoms): 2,224 to 4,476 s each on 4 vCPUs (AMD EPYC, Intel Xeon).", "r²SCAN relaxation, 128 runs (169 atoms): 119 to 1,225 s each on 16 vCPUs (AMD EPYC, Intel Xeon).", "HSE06 single point, 4 runs (169 atoms): 440 to 830 s each on 16 vCPUs (AMD EPYC, Intel Xeon)."]}